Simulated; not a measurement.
{"formula": "InAlSeS2", "space_group": "Cmc2_1", "property": "phonon spectrum", "method": {"name": "harmonic phonons by finite displacements in r²SCAN+rVV10", "program": "The DFT code for the forces and phonopy 4.13 for the dynamical matrices, with our own scripts for the force constants, their interpolation and the sums", "known_error": "In our tests of r²SCAN on insulators without moments, the highest optical frequency at Γ, without any longitudinal shift, was typically 1.3% from the measured one (91 crystals) and the entropy at 298 K 1.2% (62), with nine in ten within about 6 and 4%, but one soft polar mode was 30% too low. Those tests had phonopy's usual interpolation, and not this one, which hasn't been tested against measurement. It's least sure for the softest sound waves, which it can make too stiff or too soft, and so for the displacements, above all in layers, chains or molecules."}, "notes": ["The force constants are from frozen waves at 6 distinct wavevectors, on a superlattice that is at least 7 Å across.", "The LO–TO splitting is from Born charges and ε∞ found by perturbation theory with r²SCAN.", "The optical frequencies at Γ are without the shift of the longitudinal modes.", "The sums over the modes are given whether or not the crystal survives to each temperature, and leave out anharmonicity and thermal expansion.", "An instability between the calculated wavevectors could be missed, as could a weak one to a uniform strain.", "The Debye temperature is that of a Debye spectrum with the same mean frequency, and can lie far from the usual one, which rests on the sound waves.", "Wavevectors q are in the reciprocal axes of the conventional cell. After ≡ comes the shortest equivalent one.", "The remaining notes are on the crystal's structure and ground state.", "The gap in r²SCAN+rVV10 is typically 20 to 30% too narrow, by our tests."], "caution": "Some of these results are doubtful; see the notes after them.", "values": {"has_imaginary_modes": false, "highest_frequency_cm-1": 517, "optical_frequencies_at_gamma_cm-1": [42, 58, 79, 90, 96, 96, 106, 128, 136, 152, 161, 162, 176, 218, 239, 255, 258, 260, 280, 302, 310, 325, 325, 400, 417, 472, 481], "highest_longitudinal_frequency_at_gamma_cm-1": 517, "frequencies_at_zone_boundary_cm-1": {"q = (1, 0, 0) ≡ (0, 1, 0)": [20, 22, 36, 37, 52, 81, 91, 93, 95, 104, 129, 142, 151, 162, 164, 176, 219, 243, 257, 257, 261, 283, 304, 307, 325, 325, 418, 424, 472, 482], "q = (1/2, 1/2, 1/2)": [55, 55, 76, 76, 107, 107, 122, 122, 125, 125, 129, 129, 139, 139, 216, 216, 246, 246, 256, 256, 293, 293, 302, 302, 372, 372, 378, 378, 475, 475], "q = (0, 0, 1/2)": [56, 56, 56, 56, 75, 75, 86, 86, 116, 116, 144, 144, 158, 158, 173, 173, 222, 222, 258, 258, 270, 270, 307, 307, 323, 323, 406, 406, 503, 503], "q = (1, 0, 1/2) ≡ (0, 1, 1/2)": [57, 57, 61, 61, 74, 74, 86, 86, 116, 116, 141, 141, 159, 159, 173, 173, 223, 223, 258, 258, 269, 269, 307, 307, 323, 323, 408, 408, 500, 500], "q = (1/2, 1/2, 0)": [58, 59, 84, 85, 96, 101, 123, 125, 135, 137, 141, 143, 157, 158, 205, 206, 235, 235, 266, 266, 292, 292, 296, 296, 364, 371, 373, 375, 469, 469]}, "dispersion_cm-1": {"(ζ, 0, 0)": {"ζ = 0": [0, 0, 0, 42, 58, 79, 89, 96, 99, 106, 128, 136, 152, 161, 175, 175, 218, 239, 255, 260, 275, 280, 302, 310, 325, 376, 400, 417, 472, 481], "ζ = 1/2*": [58, 59, 84, 85, 97, 100, 123, 125, 136, 136, 142, 143, 158, 158, 205, 206, 235, 235, 266, 266, 292, 292, 296, 296, 364, 371, 374, 375, 469, 469], "ζ = 1": [20, 22, 36, 37, 52, 81, 91, 93, 95, 104, 129, 142, 151, 162, 164, 176, 219, 243, 257, 257, 261, 283, 304, 307, 325, 325, 418, 424, 472, 482]}, "(0, ζ, 0)": {"ζ = 0": [0, 0, 0, 42, 58, 79, 89, 96, 96, 107, 128, 136, 154, 162, 166, 175, 218, 244, 255, 258, 260, 283, 302, 310, 325, 325, 417, 425, 472, 483], "ζ = 1/2*": [13, 15, 24, 40, 55, 80, 90, 95, 96, 106, 129, 138, 153, 162, 165, 176, 219, 243, 256, 257, 260, 283, 303, 309, 325, 325, 417, 424, 472, 482], "ζ = 1": [20, 22, 36, 37, 52, 81, 91, 93, 95, 104, 129, 142, 151, 162, 164, 176, 219, 243, 257, 257, 261, 283, 304, 307, 325, 325, 418, 424, 472, 482]}, "(0, 0, ζ)": {"ζ = 0": [0, 0, 0, 42, 58, 80, 89, 96, 97, 106, 136, 146, 152, 161, 162, 175, 233, 239, 258, 260, 267, 280, 302, 310, 325, 325, 400, 418, 481, 517], "ζ = 1/4*": [27, 33, 53, 64, 71, 79, 87, 91, 93, 109, 133, 151, 155, 162, 167, 175, 228, 231, 257, 259, 268, 277, 305, 306, 324, 324, 402, 414, 490, 512], "ζ = 1/2": [56, 56, 56, 56, 75, 75, 86, 86, 116, 116, 144, 144, 158, 158, 173, 173, 222, 222, 258, 258, 270, 270, 307, 307, 323, 323, 406, 406, 503, 503]}}, "density_of_states": {"bin_width_cm-1": 40, "percent_of_modes": [1, 13, 14, 18, 4, 9, 10, 11, 4, 7, 2, 4, 3]}, "mean_frequency_cm-1": 215, "mean_frequency_by_element_cm-1": {"In": 115, "Al": 320, "Se": 147, "S": 246}, "debye_temperature_of_the_mean_frequency_K": 412, "widest_gap_cm-1": 43, "branch_groups": [{"branches": 18, "range_cm-1": [0, 246], "kinetic_energy_percent": {"S": 33, "In": 31, "Se": 28}}, {"branches": 6, "range_cm-1": [252, 310], "kinetic_energy_percent": {"S": 69, "Al": 14}}, {"branches": 4, "range_cm-1": [323, 425], "kinetic_energy_percent": {"Al": 63, "S": 27}}, {"branches": 2, "range_cm-1": [468, 517], "kinetic_energy_percent": {"Al": 60, "S": 39}}], "zero_point_energy_meV_per_atom": 39.9, "vibrational_free_energy_meV_per_atom": {"50 K": 39, "100 K": 36, "200 K": 19, "298 K": -8, "600 K": -131, "1000 K": -353}, "vibrational_entropy_J_per_K_mol_atoms": {"50 K": 3.5, "100 K": 10.2, "200 K": 21.8, "298 K": 30.3, "600 K": 46.7, "1000 K": 59.2}, "isochoric_heat_capacity_J_per_K_mol_atoms": {"50 K": 6.4, "100 K": 13.2, "200 K": 19.9, "298 K": 22.3, "600 K": 24.2, "1000 K": 24.7}, "isochoric_specific_heat_at_298_K_J_per_g_K": 0.392, "mean_on_site_force_constant_N_per_m": {"In": 122, "Al": 190, "Se": 131, "S": 134}, "rms_displacement_along_one_axis_at_298_K_Å": {"In": 0.108, "Al": 0.104, "Se": 0.102, "S": 0.105}, "rms_displacement_along_one_axis_at_0_K_Å": {"In": 0.042, "Al": 0.053, "Se": 0.044, "S": 0.053}, "rms_displacement_by_axis_at_298_K_Å": {"In": {"a": 0.098, "b": 0.123, "c": 0.101}, "Al": {"a": 0.096, "b": 0.121, "c": 0.093}, "Se": {"a": 0.093, "b": 0.105, "c": 0.107}, "S": {"a": 0.104, "b": 0.114, "c": 0.095}}}, "structure": {"cell": {"a": 3.845, "b": 19.583, "c": 6.201}, "sites": [["In", "4a", 0, 0.1683, 0], ["Al", "4a", 0, 0.3818, 0.0573], ["Se", "4a", 0, 0.0615, 0.7065], ["S", "4a", 0, 0.2799, 0.2392], ["S", "4a", 0, 0.3895, 0.7003]], "relaxed_in": "r²SCAN+rVV10", "starting_structure": "a calculated one, made by putting other elements into a structure from the Materials Project or the Crystallography Open Database and relaxing it with the learned potential PET-OMat"}, "ground_state": {"method": "r²SCAN+rVV10", "program": "dft", "energy_above_hull_meV_per_atom": 29, "magnetic_order": "none"}, "notes_on_the_results": {"notes": ["For the interpolation, each force constant, apart from the dipoles' part, which is summed by Ewald's method, is shared among its pair's periodic images, with weights that fall as the seventh power of their distance, and the shares are then adjusted to meet Born and Huang's conditions of rotational invariance and zero stress. That leaves the modes at the superlattice's own wavevectors as they were calculated.", "The zone's boundary is listed only where a wave doubles the cell. The softest mode there has 43% of its kinetic energy on In, 24% on S and 23% on Se, and moves the atoms mostly along c.", "The displacements are rough, since they rest on long waves that slide layers, chains or molecules past one another.", "The dispersion's lines are in the reciprocal axes of the conventional cell, and run from Γ up to the wave that doubles the primitive cell. A point with * is interpolated, which is least sure for the lowest branches, and can make a real mode imaginary, or an imaginary one real. At ζ = 0 the longitudinal modes have their shift for that direction. On a superlattice under 10 Å across, a low mode with * can be off by half or more, as one was in our test of HfVGe."]}, "run_times": {"this_property": ["r²SCAN+rVV10 single point (10 atoms, 160 k-points): 24 s on 4 vCPUs (AMD EPYC).", "r²SCAN+rVV10 single point, 80 runs: from 10 s (10 atoms, 160 k-points) to 30 s (20 atoms, 80 k-points) on 16 vCPUs, summing to 24 min.", "r²SCAN DFPT permittivity and Born charges with their ground state (10 atoms, 60 k-points, further k-points of its own for the field's response): 23 s on 16 vCPUs (AMD EPYC).", "phonopy, phonon spectrum and thermal properties from given force constants (10 atoms): 2 s on 4 vCPUs (AMD EPYC).", "phonopy, phonon spectrum and thermal properties from given force constants (10 atoms): 9 s on 1 vCPU (Intel Xeon).", "phonopy, phonon density of states from given force constants (10 atoms): 3 s on 1 vCPU (Intel Xeon).", "phonopy, phonon dispersion from given force constants (10 atoms): 1 s on 1 vCPU (Intel Xeon).", "Together these used 6.5 vCPU-hours."]}}